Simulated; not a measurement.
{"property": "hyperfine couplings of a paramagnetic defect, as ESR and ENDOR would see them", "host": "4H-SiC", "formula": "SiC", "defect": "F on a site of C next to vanadium (V, which isn't a vacancy) on a site of Si", "symbol": "F_C–V_Si", "charge": 2, "spin_S": "1", "lies_on": "the hexagonal site of C and the quasi-cubic site of Si", "method": "Every coupling is calculated by DFT, and not measured, in the plane-wave PAW program VASP 6.6.1 (a patched build), with the tensors as in Szász, Hornos, Marsman and Gali (Phys. Rev. B 88, 075202). Each is under its method's name: the screened hybrid HSE06; DD-PBE0, an unscreened hybrid with a share of 1/ε∞ = 0.151 of exact exchange (with ε∞ from r²SCAN in our DFT code); the meta-GGA r²SCAN; or the GGA PBEsol. With less exact exchange a trapped carrier tends to spread further. The cell has 160 sites, on r²SCAN's lattice from our DFT code, with the Γ point alone, a cutoff of 400 eV and the PAW files C, F, Si_GW and V_pv. The starting structure and the spin came from an earlier search over sites, shapes and spins, in r²SCAN and HSE06 in our DFT code. HSE06 relaxed it at that spin, aiming at forces under 0.05 eV/Å. Each method was then made self-consistent at that one structure and spin, from HSE06's orbitals. To show the one k-point's error, which is probably smaller in the hybrids, PBEsol was also run on a 2×2×2 Monkhorst–Pack mesh. The contact term includes VASP's perturbative term for the core's polarisation at C, F and V, which VASP finds with a GGA's potential in every method. It leaves out the frozen core's polarisation at Si. No zero-field splitting is given, since this method can't give one for spins on heavier atoms or on separate anions. The calculation is scalar-relativistic, with no spin–orbit coupling, and so has no g shift and no orbital term. It has no vibrations either. Nuclear spins, moments and abundances are from EasySpin's table, after Stone (IAEA INDC(NDS)-0658 and 0650). For V the quadrupole moment is from Stone's later table (INDC(NDS)-0833).", "lab_check": "For transition-metal guests' own nuclei, the method missed its check against 28 measured couplings: HSE06's median error in a coupling's size was 39%, with 8 within 30%. DD-PBE0's was 39%, r²SCAN's 51% and PBEsol's 48%. Even the 16 d³ and d⁵ ions of V to Fe, which have little orbital moment, were all too small in size in HSE06, by 30 to 57%. The 5 d⁷ and d⁸ ions of Co, Ni and Cu, whose orbital term is left out, were all too large, by 15 to 216%. For nuclei other than transition-metal guests' own, the method passed its check against 73 measured couplings of 45 centres: HSE06's median error in a coupling's size was 7%, with 65 within 30%. DD-PBE0's was 7%, r²SCAN's 10% and PBEsol's 19%. HSE06's median error in 16 measured quadrupole couplings' sizes was 8%, and 58 of 71 centres had the point group of their source's model. Signs weren't checked, and many of the measured values were read from abstracts or from others' tables. Another 8 measured centres have no finished calculation.", "known_error": "In tests in HSE06 on a few centres, the largest coupling of the atom with the most spin changed by up to 7% in a cell twice as large (5 centres, in SiC, AlN, Si₃N₄ and HfO₂), by up to 3% with a higher cutoff and finer grids (9 centres), and by under 1% when relaxed further (10). In the first two of those tests, weaker couplings changed by up to 11% and 6%. All of those were at the Γ point. For five more centres in smaller cells of InGaZnO₄, In₂O₃ and ZnO, three of them at a mean-value point, the higher cutoff and finer grids changed none by over 4%. In narrower gaps the spin reaches further, and the errors are larger: for Se⁺ in Si, in PBEsol, 512 sites on a mesh changed the nearest Si's coupling by about 20%, and a weaker one by over a factor of two. Each PAW file was tested on a few small radicals or free ions, against all-electron X2C in PySCF in the same functional, with the coupling's operator by our own code. Each isotope below has VASP's error in a for the worst test with s-like spin, and for the worst with pure p or d spin, whose a comes from polarisation alone, where there was such a test. Those errors are percentages of the all-electron HSE06 value, and a positive one lies on the side away from zero. With p or d spin, much of r²SCAN's and PBEsol's difference from HSE06 in a is this error in the core's treatment, so b and the atoms' spins compare the functionals more fairly. The field gradients weren't tested in that way. Quadrupole couplings of B, Zn, Ga, Ge and In may be somewhat off. Searching 61 defects again, with three times the random moves, found a lower state at 7 of their 183 stable charges (4%).", "definitions": "Couplings are for H = S·A·I, with the state's whole spin S, and include the sign of the isotope's magnetic moment. The isotropic part a is the contact term. The axial part b is half of the dipolar principal value of largest size, so an axial tensor has a + 2b along its axis and a − b across it. At g = 2, 28.0 MHz splits a line by 1 mT. Vzz is the electric field gradient's principal value of largest size, and η is |Vxx − Vyy|/|Vzz|. In the methods other than HSE06, b and Vzz are from the principal values whose axes lie nearest to HSE06's. An atom's spin is the net spin, in electrons, of all the space that is nearer to it than to any other atom, so a vacancy's is shared among its neighbours. The parts by angular momentum are those within its PAW sphere, which misses much of a diffuse orbital and can take in some of a neighbour's. Places are in Å from the defect's middle. They and the axes are in the Cartesian frame of the primitive cell below. A small v is a vacancy.", "notes": ["Spin lies in the d shell of V. Except in high-spin d⁵ and octahedral d³, the missing orbital term can change its couplings by up to a factor of three, or even their sign."], "structure_in_HSE06": {"in_words": "One F lies on a 4-fold site of C, with 3 Si at 1.86 to 2.36 Å and 1 V at 2.06 Å. One V lies on a 4-fold site of Si, with 3 C at 1.99 to 2.03 Å and 1 F at 2.06 Å. Those two atoms are 2.06 Å apart.", "atoms_as_element_x_y_z_spin": ["F -0.09 0.99 -0.25 0.05", "V 0.09 -0.99 0.25 1.91", "Si -1.65 1.79 0.39 0.00", "C 1.73 -1.94 -0.35 -0.02", "C -1.56 -1.95 -0.35 -0.01", "C 0.09 -0.99 2.28 -0.01", "Si 1.93 1.85 0.44 0.00", "Si 0.08 0.79 -2.59 0.00"]}, "spin_on_all_atoms_by_element": {"HSE06": {"C": -0.03, "F": 0.05, "Si": 0.08, "V": 1.91}, "DD-PBE0": {"C": -0.01, "F": 0.05, "Si": 0.1, "V": 1.87}, "r²SCAN": {"C": -0.02, "F": 0.05, "Si": 0.11, "V": 1.86}, "PBEsol": {"C": 0.03, "F": 0.06, "Si": 0.15, "V": 1.75}, "PBEsol on the mesh": {"C": 0.03, "F": 0.06, "Si": 0.14, "V": 1.76}}, "isotopes": {"⁵¹V": {"I": "7/2", "γ/2π_MHz/T": 11.213, "Q_barn": -0.052, "natural_abundance_percent": 99.75, "tests_on_radicals": {"with pure d spin": {"all_electron_a_in_HSE06_MHz": -278, "VASP's_error_percent": {"HSE06": 1, "PBEsol": 5}}}}, "¹⁹F": {"I": "1/2", "γ/2π_MHz/T": 40.078, "natural_abundance_percent": 100.0, "tests_on_radicals": {"with s-like spin": {"all_electron_a_in_HSE06_MHz": 999, "VASP's_error_percent": {"HSE06": -1, "r²SCAN": 7, "PBEsol": 0}}, "with pure p spin": {"all_electron_a_in_HSE06_MHz": 153, "VASP's_error_percent": {"HSE06": 32, "r²SCAN": 205, "PBEsol": 59}}, "VASP's_error_in_b_in_HSE06_percent": 1}}, "²⁹Si": {"I": "1/2", "γ/2π_MHz/T": -8.465, "natural_abundance_percent": 4.6832, "tests_on_radicals": {"with s-like spin": {"all_electron_a_in_HSE06_MHz": -416, "VASP's_error_percent": {"HSE06": 1, "r²SCAN": -5, "PBEsol": 2}}, "with pure p spin": {"all_electron_a_in_HSE06_MHz": -145, "VASP's_error_percent": {"HSE06": 3, "r²SCAN": -15, "PBEsol": 8}}, "VASP's_error_in_b_in_HSE06_percent": -1}}, "¹³C": {"I": "1/2", "γ/2π_MHz/T": 10.708, "natural_abundance_percent": 1.07, "tests_on_radicals": {"with s-like spin": {"all_electron_a_in_HSE06_MHz": 288, "VASP's_error_percent": {"HSE06": 1, "r²SCAN": 9, "PBEsol": 5}}, "with pure p spin": {"all_electron_a_in_HSE06_MHz": 83.2, "VASP's_error_percent": {"HSE06": 5, "r²SCAN": 40, "PBEsol": 19}}, "VASP's_error_in_b_in_HSE06_percent": 3}}}, "about_the_shells": "No symmetry was imposed on the runs. The approximate point group has those of the crystal's operations that keep the nearby atoms within 0.07 Å (0.2 Å in a flexible network, if its bonds match), and the main spins and their couplings within 15%, in HSE06 or on a mesh if one was run. Spins and tensors are averaged over it, since the supercell and its k-point often have less symmetry than the defect. Where they split like nuclei by more than that, the group found is too low. A shell is the nuclei of one element that lie about as far from the defect's middle and whose principal values match within about 5% of the largest, by symmetry or by chance. Its values are their mean, and its place, neighbours and axis are those of one of them. Only the defect's own atoms, those with the most spin and the most strongly coupled are given, and none that lies nearly as close to the defect's image in the next cell. The values are for one frozen structure, whose spin can be gathered on fewer atoms than ESR finds. A real centre that hops or tunnels between like distortions shows their average, and one on another of the host's sites may differ.", "approximate_point_group": "C1", "shells": [{"nucleus": "⁵¹V", "count": 1, "role": "the defect's own and the one with the most spin in HSE06", "place_Å": "0.09 -0.99 0.25", "neighbours": "3 C at 1.99 to 2.03 Å and 1 F at 2.06 Å", "spin_on_each_atom": {"HSE06": 1.907, "DD-PBE0": 1.867, "r²SCAN": 1.856, "PBEsol": 1.751, "PBEsol on the mesh": 1.765}, "spin_in_its_sphere_in_HSE06": {"s": 0.016, "p": 0.006, "d": 1.84}, "isotropic_a_MHz": {"HSE06": -80.7, "DD-PBE0": -76.9, "PBEsol": -69.3, "PBEsol on the mesh": -71.4}, "core's_part_of_a_in_HSE06_MHz": -235, "axial_b_MHz": {"HSE06": 13.9, "DD-PBE0": 13.7, "r²SCAN": 12.6, "PBEsol": 13.5, "PBEsol on the mesh": 14.4}, "principal_values_in_HSE06_MHz": [-108, -80.8, -52.8], "quadrupole_coupling_eQVzz/h_MHz": {"HSE06": -7.22, "DD-PBE0": -7.23, "r²SCAN": -7.04, "PBEsol": -7.18, "PBEsol on the mesh": -7.1}, "η_in_HSE06": 0.24}, {"nucleus": "¹⁹F", "count": 1, "role": "the defect's own", "place_Å": "-0.09 0.99 -0.25", "from_the_nearest_atom_with_the_most_spin_Å": 2.06, "neighbours": "1 Si at 1.86 Å and 1 V at 2.06 Å", "spin_on_each_atom": {"HSE06": 0.048, "DD-PBE0": 0.052, "r²SCAN": 0.053, "PBEsol": 0.064, "PBEsol on the mesh": 0.063}, "spin_in_its_sphere_in_HSE06": {"p": 0.004}, "isotropic_a_MHz": {"PBEsol": 60.2, "PBEsol on the mesh": 37.4}, "core's_part_of_a_in_HSE06_MHz": -4.34, "axial_b_MHz": {"HSE06": -7.81, "DD-PBE0": -8.7, "r²SCAN": -7.77, "PBEsol": -12.1, "PBEsol on the mesh": -11.8}, "principal_values_in_HSE06_MHz": [18.1, -9.9, 8.92], "axis_of_b_in_HSE06": "-0.21 0.96 -0.20"}, {"nucleus": "²⁹Si", "count": 2, "place_Å": "0.09 -2.77 2.84", "from_the_nearest_atom_with_the_most_spin_Å": 3.14, "neighbours": "4 C at 1.87 to 1.90 Å", "spin_on_each_atom": {"HSE06": 0.01, "DD-PBE0": 0.011, "r²SCAN": 0.012, "PBEsol": 0.013, "PBEsol on the mesh": 0.013}, "spin_in_its_sphere_in_HSE06": {"s": 0.003, "p": 0.005}, "isotropic_a_MHz": {"HSE06": -15.5, "DD-PBE0": -16.7, "r²SCAN": -18.5, "PBEsol": -19.3, "PBEsol on the mesh": -20.8}, "axial_b_MHz": {"HSE06": -1.23, "DD-PBE0": -1.25, "r²SCAN": -1.28, "PBEsol": -1.27, "PBEsol on the mesh": -1.19}, "principal_values_in_HSE06_MHz": [-17.9, -14.3, -14.1], "axis_of_b_in_HSE06": "0.00 0.88 -0.47"}, {"nucleus": "¹³C", "count": 1, "place_Å": "0.09 -0.99 2.28", "from_the_nearest_atom_with_the_most_spin_Å": 2.03, "neighbours": "3 Si at 1.86 to 1.87 Å and 1 V at 2.03 Å", "spin_on_each_atom": {"HSE06": -0.012, "DD-PBE0": -0.007, "r²SCAN": -0.007, "PBEsol": -0.001, "PBEsol on the mesh": 0.0}, "spin_in_its_sphere_in_HSE06": {"s": -0.005, "p": -0.023}, "isotropic_a_MHz": {"HSE06": -15.2, "DD-PBE0": -14.3, "r²SCAN": -13.0, "PBEsol": -12.9, "PBEsol on the mesh": -13.1}, "core's_part_of_a_in_HSE06_MHz": 2.02, "axial_b_MHz": {"HSE06": -0.45, "DD-PBE0": -0.47, "r²SCAN": -0.46, "PBEsol": -0.5, "PBEsol on the mesh": -0.51}, "principal_values_in_HSE06_MHz": [-16.1, -14.9, -14.6], "axis_of_b_in_HSE06": "1.00 -0.02 -0.04"}, {"nucleus": "²⁹Si", "count": 1, "place_Å": "1.63 -3.68 0.32", "from_the_nearest_atom_with_the_most_spin_Å": 3.09, "neighbours": "4 C at 1.86 to 1.89 Å", "spin_on_each_atom": {"HSE06": 0.008, "DD-PBE0": 0.009, "r²SCAN": 0.01, "PBEsol": 0.011, "PBEsol on the mesh": 0.01}, "spin_in_its_sphere_in_HSE06": {"s": 0.003, "p": 0.005, "d": -0.001}, "isotropic_a_MHz": {"r²SCAN": -17.4, "PBEsol": -19.0, "PBEsol on the mesh": -15.0}, "axial_b_MHz": {"HSE06": -1.08, "DD-PBE0": -1.07, "r²SCAN": -1.11, "PBEsol": -0.96, "PBEsol on the mesh": -1.1}, "principal_values_in_HSE06_MHz": [-15.5, -12.4, -12.2], "axis_of_b_in_HSE06": "-0.19 0.96 -0.22"}, {"nucleus": "¹³C", "count": 1, "place_Å": "1.73 -1.94 -0.35", "from_the_nearest_atom_with_the_most_spin_Å": 1.99, "neighbours": "3 Si at 1.85 to 1.86 Å and 1 V at 1.99 Å", "spin_on_each_atom": {"HSE06": -0.018, "DD-PBE0": -0.013, "r²SCAN": -0.015, "PBEsol": -0.005, "PBEsol on the mesh": -0.005}, "spin_in_its_sphere_in_HSE06": {"s": -0.005, "p": -0.027}, "isotropic_a_MHz": {"HSE06": -14.7, "DD-PBE0": -13.7, "r²SCAN": -13.6, "PBEsol": -12.4, "PBEsol on the mesh": -12.1}, "core's_part_of_a_in_HSE06_MHz": 2.46, "axial_b_MHz": {"HSE06": 0.18, "DD-PBE0": 0.23, "r²SCAN": 0.21, "PBEsol": 0.31, "PBEsol on the mesh": 0.27}, "principal_values_in_HSE06_MHz": [-15.0, -14.7, -14.3]}, {"nucleus": "²⁹Si", "count": 2, "place_Å": "3.19 -1.03 0.33", "from_the_nearest_atom_with_the_most_spin_Å": 3.1, "neighbours": "4 C at 1.85 to 1.91 Å", "spin_on_each_atom": {"HSE06": 0.007, "DD-PBE0": 0.008, "r²SCAN": 0.009, "PBEsol": 0.011, "PBEsol on the mesh": 0.01}, "spin_in_its_sphere_in_HSE06": {"s": 0.003, "p": 0.004}, "isotropic_a_MHz": {"HSE06": -12.9, "DD-PBE0": -14.0, "r²SCAN": -15.7, "PBEsol": -17.2, "PBEsol on the mesh": -15.4}, "axial_b_MHz": {"HSE06": -0.9, "DD-PBE0": -0.89, "r²SCAN": -0.89, "PBEsol": -0.83, "PBEsol on the mesh": -0.86}, "principal_values_in_HSE06_MHz": [-14.7, -12.2, -11.9], "axis_of_b_in_HSE06": "0.92 0.32 0.25"}, {"nucleus": "¹³C", "count": 1, "place_Å": "-1.56 -1.95 -0.35", "from_the_nearest_atom_with_the_most_spin_Å": 2.0, "neighbours": "3 Si at 1.85 to 1.86 Å and 1 V at 2.00 Å", "spin_on_each_atom": {"HSE06": -0.014, "DD-PBE0": -0.009, "r²SCAN": -0.01, "PBEsol": 0.0, "PBEsol on the mesh": 0.0}, "spin_in_its_sphere_in_HSE06": {"s": -0.005, "p": -0.024}, "isotropic_a_MHz": {"HSE06": -14.1, "DD-PBE0": -13.2, "PBEsol": -11.9, "PBEsol on the mesh": -12.0}, "core's_part_of_a_in_HSE06_MHz": 2.15, "axial_b_MHz": {"HSE06": 0.34, "DD-PBE0": 0.37, "r²SCAN": 0.41, "PBEsol": 0.49, "PBEsol on the mesh": 0.45}, "principal_values_in_HSE06_MHz": [-14.6, -14.4, -13.4], "axis_of_b_in_HSE06": "0.36 -0.40 0.84"}], "agreement_between_methods": {"about": "Each is against HSE06. The overlap is 1 − Σ|s − s′|/Σ(|s| + |s′|) over all atoms, and is 1 where their spins are the same. The counts and the mean are over the shells above that have a principal value of 5 MHz or more in HSE06, and the mean is of the changes' sizes, in the principal value whose axis lies nearest to that of HSE06's largest.", "DD-PBE0": {"overlap_of_the_atoms'_spins": 0.98, "shells_with_the_same_sign_of_a": "8 of 8", "same_strongest_shell": true, "mean_change_in_the_largest_principal_value_percent": 11}, "r²SCAN": {"overlap_of_the_atoms'_spins": 0.98, "shells_with_the_same_sign_of_a": "8 of 8", "same_strongest_shell": true, "mean_change_in_the_largest_principal_value_percent": 35}, "PBEsol": {"overlap_of_the_atoms'_spins": 0.92, "shells_with_the_same_sign_of_a": "8 of 8", "same_strongest_shell": true, "mean_change_in_the_largest_principal_value_percent": 58}}, "host_crystal": {"space_group": "P6_3mc", "primitive_cell_Å": ["3.0779 0.0000 0.0000", "-1.5390 2.6655 0.0000", "0.0000 0.0000 10.0772"], "supercell_matrix": [[0, 4, 0], [2, -1, -1], [-5, -2, 0]], "nearest_image_Å": 12.3}, "run_times": ["a rough start in PBEsol or PBEsol+U, an HSE06 relaxation, and the couplings in HSE06 and then in the three other methods, and in PBEsol on a mesh, in VASP (160 atoms): 3,780 s on 16 vCPUs (AMD EPYC)."]}